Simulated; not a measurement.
{"formula": "Ca2NiH6", "space_group": "Fm-3m", "property": "band gap", "method": {"name": "HSE06, without phonons or spin–orbit coupling", "program": "dft", "known_error": "In our tests on 44 magnetic insulators of 3d metals, HSE06 missed the measured gap, mostly an edge of absorption, by 0.7 eV on average, and was usually too wide."}, "notes": ["Whether the gap is direct is judged in the zone of the magnetic cell, which is twice as large as the crystal's primitive cell and folds its bands.", "HSE06 can open a false gap in a magnetic chalcogenide, pnictide or intermetallic compound of V, Cr, Fe, Co or Ni that is really a metal, or make a real gap far too wide: in one of our tests three times the measured one.", "The remaining notes are on the crystal's structure and ground state.", "r²SCAN can give a metal moments that are too large, or that the real one lacks, and can choose the wrong order."], "caution": "The crystal's structure or ground state is in some doubt; see the notes after the results.", "values": {"band_gap_eV": 1.21, "gap_type": "indirect", "least_direct_gap_eV": 1.56}, "structure": {"cell": {"a": 7.001}, "sites": [["Ca", "8c", 0.25, 0.25, 0.25], ["Ni", "4a", 0, 0, 0], ["H", "24e", 0.2347, 0, 0]], "relaxed_in": "r²SCAN", "starting_structure": "a calculated one from the Alexandria database"}, "ground_state": {"method": "r²SCAN", "program": "dft", "energy_above_hull_meV_per_atom": 29, "band_gap_eV": 0.0, "magnetic_order": "antiferromagnetic"}, "notes_on_the_results": {"notes": ["The structure was relaxed as a metal's, since r²SCAN leaves it no gap.", "The remaining notes are on the crystal's structure and ground state.", "The crystal lies 29 meV per atom above another structure of this formula, one built by analogy with a form of Ba₂PtH₆, in space group I4/mmm.", "In its magnetic order, a distortion strains the crystal by up to 1.0% and shifts atoms by up to 0.01 Å, which is averaged out in the structure that is given.", "The ground state's bands, in r²SCAN, touch or overlap only slightly, and that functional can close a real gap."]}, "run_times": {"this_property": ["HSE06 single point with band energies (18 atoms, 108 k-points, bands at 4 k-points, spin-polarised): 19 s on 16 vCPUs (AMD EPYC)."]}}